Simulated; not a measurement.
{"formula": "Y4CoCu3", "space_group": "P4/mmm", "property": "relaxed structure and formation energy", "method": {"name": "r²SCAN", "program": "dft", "known_error": "On magnetic metals in our tests, it missed measured formation enthalpies by 0.08 eV per atom and volumes by 2% on average. Its competing phases and elements may have used any of our builds. Put on one zero, their energies agreed within 0.13 meV per atom in nine of ten, but about one magnetic run in fifty ended in another state."}, "notes": ["A learned potential took the relaxation's first steps, and DFT finished it. No distortion of lower symmetry was looked for, except any that an order of spins or orbitals brings, so the crystal may be unstable against one.", "The hull is built from a list of measured and predicted phases of these elements, in the same method. Most of those were relaxed by a learned potential and then loosely by DFT, which in a few left the potential's cell as it was.", "In our tests the cohesive energies of 22 transition metals missed by 0.4 eV per atom on average, and a compound carries its elements' errors in proportion.", "The states at the Fermi level are averaged over about 0.1 eV.", "A label such as Y1 counts that element's sites, in the structure's order.", "The formation energy is relative to hcp Y (ferromagnetic in r²SCAN, unlike the real metal; the moments lower that metal by about 40 meV per Y atom), ferromagnetic fcc Co (lower in r²SCAN than its usual form) and fcc Cu.", "r²SCAN puts the magnetic metals Cr, Fe and Co too low in energy beside many of their compounds, so one that has been made can seem unstable, most of all where that element is among its competing phases. In our tests, the formation energies of CoSb, Co₂P, Zr₂Co, HfCo₂, FeGe, FeSi and Cr₃Si lay about 0.1 to 0.2 eV per atom above measured ones, but those of Pt's alloys with Cr or Fe (CrPt₃, FePt, FePt₃ and Fe₃Pt) lay about as far below.", "r²SCAN can give a metal moments that are too large, or that the real one lacks, and can choose the wrong order."], "caution": "Some of these results are doubtful; see the notes after them.", "structure": {"cell": {"a": 3.444, "c": 13.824}, "sites": [["Y", "2g", 0, 0, 0.1199], ["Y", "2g", 0, 0, 0.3744], ["Co", "1c", 0.5, 0.5, 0], ["Cu", "1d", 0.5, 0.5, 0.5], ["Cu", "2h", 0.5, 0.5, 0.2477]], "relaxed_in": "r²SCAN", "before_relaxation": {"source": "a guess, made by putting other elements into a known structure and scaling its cell", "space_group": "P4/mmm", "cell": {"a": 3.411, "c": 13.856}, "sites": [["Y", "2g", 0, 0, 0.1173], ["Y", "2g", 0, 0, 0.372], ["Co", "1c", 0.5, 0.5, 0], ["Cu", "1d", 0.5, 0.5, 0.5], ["Cu", "2h", 0.5, 0.5, 0.246]]}}, "values": {"formation_energy_eV_per_atom": -0.19, "energy_above_hull_meV_per_atom": 21, "cohesive_energy_eV_per_atom": 4.3, "band_gap_eV": 0.0, "states_at_fermi_level_per_eV_per_atom": 0.66, "unenhanced_sommerfeld_coefficient_mJ_per_K2_per_mol_of_atoms": 1.56, "density_g_per_cm3": 6.13, "volume_Å3_per_atom": 20.5, "magnetic_order": "ferromagnetic", "kind_of_order_is_decided_in_this_method": false, "net_moment_μB_per_formula_unit": 0.87, "dimensions_of_bonding": 3, "is_polar": false, "nearest_neighbours_Å": {"Y–Co": 2.95, "Y–Cu": 2.99}, "neighbours": {"Y1": "4 Co at 2.95 Å, 4 Cu at 3.01 Å and 6 Y (1 at 3.32, 4 at 3.44 and 1 at 3.52 Å)", "Y2": "8 Cu (4 at 2.99 and 4 at 3.00 Å) and 6 Y (4 at 3.44, 1 at 3.47 and 1 at 3.52 Å)", "Co": "8 Y at 2.95 Å and 2 Cu at 3.42 Å", "Cu1": "8 Y at 2.99 Å and 6 Cu (4 at 3.44 and 2 at 3.49 Å)", "Cu2": "8 Y (4 at 3.00 and 4 at 3.01 Å), 1 Co at 3.42 Å and 5 Cu (4 at 3.44 and 1 at 3.49 Å)"}, "shortest_distances_of_other_pairs_Å": {"Co–Co": 3.44}, "lowest_mixture_of_other_formulas": [{"formula": "YCu", "space_group": "Pnma", "share_of_atoms": 0.75, "formation_energy_eV_per_atom": -0.242, "structure_is_from": "the Materials Project"}, {"formula": "YCo", "space_group": "R-3m", "share_of_atoms": 0.25, "formation_energy_eV_per_atom": -0.116, "structure_is_from": "the Materials Project"}], "energy_above_that_mixture_meV_per_atom": 21}, "notes_on_the_results": {"notes": ["Another structure of this formula, one from Alexandria in space group Pmm2, lies 7 meV per atom above the crystal.", "The magnetic order is undecided, since the lowest states are too close to rank with confidence."]}, "run_times": {"relaxation_and_ground_state": ["The learned potential PET-OMat, first guess at the structure, which DFT may not use (8 atoms): 11 s on 4 vCPUs (AMD EPYC).", "r²SCAN single point, 8 runs: from 12 s (8 atoms, 256 k-points, light settings) to 40 s (8 atoms, 576 k-points, spin-polarised) on 4 vCPUs (Intel Xeon), summing to 3.4 min.", "r²SCAN single point, 5 runs (spin-polarised): from 15 s (16 atoms, 288 k-points) to 74 s (32 atoms, 64 k-points, light settings) on 16 vCPUs, summing to 2.5 min.", "r²SCAN relaxation, 2 runs (8 atoms, spin-polarised): 12 s (256 k-points, 5 steps) and 35 s (588 k-points, 4 steps) on 16 vCPUs (Intel Xeon).", "r²SCAN single point with band energies (8 atoms, 576 k-points, bands at 162 k-points, spin-polarised): 10 s on 16 vCPUs (AMD EPYC).", "Together these used 70 vCPU-minutes."]}}